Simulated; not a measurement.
{"formula": "PbBiO2Cl", "space_group": "Cmcm", "property": "relaxed structure and ground state", "method": {"name": "LAK", "program": "VASP 6.6.1", "in_general": "The crystal is relaxed with density functional theory in VASP, a plane-wave PAW code, using LAK, a meta-GGA functional, with spin. DFT starts from a learned potential's guess (PET-MAD or PET-OMat) where that lies near the starting structure, and from the starting structure too where the guess goes far. A few collinear magnetic orders are tried wherever a moment survives, and the relaxation keeps the starting symmetry unless such an order lowers it. All this is at 0 K, for perfectly ordered crystals, without zero-point energy, spin–orbit coupling, a Hubbard U or long-range dispersion forces. VASP gives the energies, forces and stresses, and our own optimiser moves the atoms and the cell, with the stress corrected for the finite cutoff.", "caveats": ["Spin–orbit coupling, which is left out, may narrow this gap. In our tests on 266 insulators with bismuth, pooled over methods from PBE and r²SCAN to hybrids and G₀W₀, it took 0.45 eV off the gap in the median, and up to 1.7."]}, "structure": {"cell": {"a": 5.727, "b": 12.84, "c": 5.662}, "sites": [["Pb", "4c", 0, 0.1051, 0.25], ["Bi", "4c", 0, 0.4134, 0.25], ["O", "8e", 0.2643, 0, 0], ["Cl", "4c", 0, 0.7549, 0.25]], "relaxed_in": "LAK", "starting_structure": "a measured one from the Crystallography Open Database", "before_relaxation": {"space_group": "Cmcm", "cell": {"a": 5.627, "b": 12.425, "c": 5.575}, "sites": [["Pb", "4c", 0, 0.115, 0.25], ["Bi", "4c", 0, 0.41, 0.25], ["O", "8e", 0.25, 0, 0], ["Cl", "4c", 0, 0.75, 0.25]]}}, "values": {"volume_Å3_per_atom": 20.82, "density_g_per_cm3": 7.72, "formation_energy_eV_per_atom": -1.515, "band_gap_eV": 2.76, "least_direct_gap_eV": 2.76, "magnetic_order": "none"}, "measured": ["Measured at an unlisted temperature: a = 5.627 Å, b = 12.425 Å and c = 5.575 Å (Arkiv for Mineralogi och Geologi 2, 565, 1960; COD 9012425). The relaxed volume is 6.8% larger. In the measured cell, the relaxed fractional coordinates put every atom within 0.13 Å of its measured place."], "notes_on_the_results": {"notes": ["Relaxed PbBiO₂Cl: space group Cmcm, 10 atoms in the primitive cell, 20.82 Å³ per atom, 7.72 g/cm³", "Neighbours: Pb has 4 O at 2.47 Å and 4 Cl (2 at 3.35 and 2 at 3.45 Å). Bi has 4 O at 2.25 Å [BiO₄, all to one side, with angles of 74, 78 and 121°]. O has 2 Bi at 2.25 Å and 2 Pb at 2.47 Å. Cl has 4 Pb (2 at 3.35 and 2 at 3.45 Å). The shortest Bi–Bi distance is 3.60 Å, Pb–Bi 3.78 Å and Pb–Pb 3.91 Å.", "Formation energy: −1.515 eV per atom, from fcc Pb (space group Fm-3m), rhombohedral Bi (space group R-3m), O₂ molecules and Cl₂ molecules.", "Magnetism: no moments survive from a start with parallel spins.", "Band gap (LAK): 2.76 eV, direct, at Γ. The valence bands are as high at a point near k = (0.09, 0, 0.09), to within 0.01 eV. Spin–orbit coupling, which is left out, may narrow this gap. In our tests on 266 insulators with bismuth, pooled over methods from PBE and r²SCAN to hybrids and G₀W₀, it took 0.45 eV off the gap in the median, and up to 1.7. Here k is in the reciprocal axes of the conventional cell."]}, "run_times": {"this_calculation": ["VASP, LAK single point (10 atoms, 36 k-points, spin-polarised, light settings): 3.2 min on 4 vCPUs (AMD EPYC).", "The learned potential PET-OMat, finite-difference Hessian to precondition DFT's relaxation, 2 runs (10 atoms): 8 to 10 s each on 4 vCPUs (AMD EPYC).", "VASP, LAK relaxation (10 atoms, 36 k-points, 4 steps): 7.1 min on 4 vCPUs (AMD EPYC).", "VASP, LAK relaxation (10 atoms, 120 k-points, 3 steps): 3.5 min on 16 vCPUs (Intel Xeon).", "VASP, LAK single point with band energies (10 atoms, 48 k-points, bands at 78 k-points): 9.2 min on 4 vCPUs (AMD EPYC).", "Together these used 2.3 vCPU-hours."]}}